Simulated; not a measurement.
{"formula": "Sr3Ga2As4", "space_group": "C2/c", "property": "surface energy and band edges", "of": {"face": "(1 1 0)", "termination": "half a plane of Sr, with As at 0.45 Å beneath it as cut"}, "method": {"name": "r²SCAN+rVV10 on a slab, with HSE06 for the band edges that are marked so", "program": "dft", "known_error": "In our tests on ten faces, ionisation energies were on average 0.4 eV off in HSE06 and 0.8 in r²SCAN, and up to 1.1 and 1.7 too low (MgO), and seven faces' affinities 0.3 and 0.4 eV off on average, and up to 0.9 and 1.2; the surface energy is untested."}, "notes": ["The cut leaves half of one plane on each side, and a face that ends in a whole plane can have very different values.", "The cut breaks 10.3 Sr–As (3.09 to 3.17 Å) and 3.4 Ga–As (2.52 Å) bonds per nm², for the two new faces together.", "The slab is bare and stoichiometric. A learned potential (PET-OMat) chose its cut and starting positions, from which r²SCAN+rVV10 relaxed it, with its middle held. A reconstruction may have been missed."], "caution": "The crystal's structure or ground state is in some doubt; see the notes after the results.", "structure": {"cell": {"a": 13.494, "b": 10.486, "c": 6.786, "beta": 90.34}, "sites": [["Sr", "4e", 0, 0.1003, 0.25], ["Sr", "8f", 0.1231, 0.3727, 0.9656], ["Ga", "8f", 0.2037, 0.1206, 0.583], ["As", "8f", 0.1169, 0.3249, 0.477], ["As", "8f", 0.1563, 0.0848, 0.9282]], "relaxed_in": "r²SCAN+rVV10", "starting_structure": "a calculated one from the Materials Project", "slab": {"atoms": 54, "thickness_A": 24.8, "surface_cell": {"a": 6.79, "b": 8.54, "gamma": 89.7}}}, "values": {"surface_energy_J_per_m2": 0.8, "ionisation_energy_eV": 3.05, "electron_affinity_eV": 1.98, "ionisation_energy_hse06_eV": 3.16, "electron_affinity_hse06_eV": 1.82, "gap_at_face_eV": 1.07, "tensile_surface_stress_averaged_over_directions_N_per_m": 0.4, "outer_atoms_move_out_from_slab_middle_A": {"Sr": -0.21}}, "ground_state": {"method": "r²SCAN+rVV10", "program": "dft", "energy_above_hull_meV_per_atom": 0, "magnetic_order": "none"}, "notes_on_the_results": {"notes": ["Another cut of this face gives 0.76 J/m².", "The remaining notes are on the crystal's structure and ground state.", "At its size, the gap in r²SCAN+rVV10 is typically 20 to 40% too narrow, by our tests, and can be under half the real one."]}, "run_times": {"this_property": ["The learned potential PET-OMat, first guess at the structure, which DFT may not use (18 atoms): 8 s on 4 vCPUs (AMD EPYC).", "The learned potential PET-OMat, screening and relaxations of candidate slabs, 3 runs (at most 128 atoms): from 65 s (1 face) to 4.3 min (13 faces) on 16 vCPUs, summing to 7.2 min.", "r²SCAN+rVV10 relaxation in a fixed cell (72 atoms, 4 k-points, cell with vacuum, 5 steps): 88 s on 16 vCPUs (AMD EPYC).", "r²SCAN+rVV10 single point (72 atoms, 4 k-points, cell with vacuum): 61 s on 16 vCPUs (Intel Xeon).", "r²SCAN+rVV10 single point, 2 runs: 13 s (18 atoms, 32 k-points) and 48 s (36 atoms, 40 k-points) on 4 vCPUs (AMD EPYC 9R45).", "r²SCAN+rVV10 relaxation in a fixed cell, 6 runs (cell with vacuum): from 29 s (36 atoms, 6 k-points, 5 steps) to 4.7 min (108 atoms, 6 k-points, 6 steps) on 16 vCPUs (AMD EPYC), summing to 9.8 min.", "r²SCAN+rVV10 relaxation in a fixed cell (36 atoms, 6 k-points, cell with vacuum, 5 steps): 4 s on one H100 GPU.", "r²SCAN+rVV10 single point, 18 runs: from 14 s (36 atoms, 4 k-points, cell with vacuum) to 9.2 min (108 atoms, 28 k-points, cell with vacuum) on 16 vCPUs, summing to 29 min.", "r²SCAN+rVV10 single point, 2 runs (18 atoms): 15 s (3×3×3 k-mesh) and 20 s (36 k-points) on 4 vCPUs.", "r²SCAN+rVV10 single point with band energies, 4 runs (cell with vacuum): from 83 s (54 atoms, 9 k-points, bands at 20 k-points) to 9.5 min (108 atoms, 8 k-points, bands at 17 k-points) on 16 vCPUs (AMD EPYC), summing to 16 min.", "r²SCAN+rVV10 single point with band energies, 2 runs (18 atoms, bands at 1 k-point): 16 s (16 k-points) and 23 s (36 k-points) on 4 vCPUs (AMD EPYC).", "HSE06 single point with band energies (18 atoms, 36 k-points, bands at 3 k-points): 38 s on 32 vCPUs (AMD EPYC).", "HSE06 single point, 4 runs (cell with vacuum): from 58 s (36 atoms, 4 k-points) to 3.6 min (72 atoms, 2 k-points) on 16 vCPUs (AMD EPYC), summing to 8.3 min.", "Together these used 20 vCPU-hours and 4 s of an H100.", "These runs were for 5 cuts of its faces together."]}}